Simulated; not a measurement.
{"formula": "Ni2Mo3O8", "space_group": "P6_3mc", "property": "altermagnetism and spin splitting", "method": {"name": "r²SCAN+U (U = 2.4 eV on Ni and 2.7 eV on Mo)", "program": "dft", "known_error": "Its classing of a given order agreed with a second analysis for all 137 antiferromagnets in our tests, so it is as sure as the calculated order and structure."}, "notes": ["The remaining notes are on the crystal's structure and ground state.", "In our tests on oxides of divalent Mn or Ni, the gap in r²SCAN with a U was mostly too narrow, by up to 1.8 eV.", "r²SCAN+U can choose the wrong magnetic order, or give one to a crystal that really has none.", "A U works against bonds between atoms of Mo or W, and favours moments in their place: in our tests with r²SCAN, it removed the pairs of MoO₂'s measured structure, and took the real La₂Mo₂O₇ from 9 to 67 meV per atom above the hull. This crystal has such bonds, so its energy above the hull is probably too high."], "values": {"is_altermagnet": false, "largest_spin_moment_within_a_sphere_μB": 1.7, "best_other_order_less_best_altermagnet_meV_per_magnetic_atom": -1.2}, "measured": ["Measured: ordered moment 1.1 μB (hexagonal, polar honeycomb M2Mo3O8 type, single crystal, for Ni, 2 K, single-crystal neutron diffraction).", "Measured: ordered moment 1.47 μB (hexagonal, polar honeycomb M2Mo3O8 type, single crystal, for Ni, 2 K, single-crystal neutron diffraction)."], "structure": {"cell": {"a": 5.745, "c": 9.937}, "sites": [["Ni", "2b", "1/3", "2/3", 0], ["Ni", "2b", "1/3", "2/3", 0.4379], ["Mo", "6c", 0.1456, 0.8544, 0.7007], ["O", "2a", 0, 0, 0.0584], ["O", "2b", "1/3", "2/3", 0.8027], ["O", "6c", 0.1691, 0.8309, 0.3165], ["O", "6c", 0.4886, 0.5114, 0.5843]], "relaxed_in": "r²SCAN+U (U = 2.4 eV on Ni and 2.7 eV on Mo)", "starting_structure": "a calculated one from the Materials Cloud three-dimensional crystals database, as copied in the data set Massive Atomic Diversity"}, "ground_state": {"method": "r²SCAN+U", "program": "dft", "energy_above_hull_meV_per_atom": 127, "magnetic_order": "antiferromagnetic"}, "notes_on_the_results": {"notes": ["In the calculated order, spins are opposed in 1/3 of the Ni1–Ni2 pairs at 3.37 Å and in none at 4.35 Å. An element's sites are numbered as they come in the structure. The real crystal's pattern can be another.", "It isn't an altermagnet, since a translation takes one spin's atoms to the other's, which makes the two spins' bands the same at every k-point. Of the orders that were searched, the best altermagnet lies 1.2 meV per Ni higher. That compares the best order of each sort on the structure and k-points of the search's rougher runs, and so leaves out what each gains by relaxing."]}}